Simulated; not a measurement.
{"formula": "Ni2RuCu", "space_group": "P4/mmm", "property": "Bader charges", "method": {"name": "r²SCAN, with Bader's analysis of the density", "program": "our DFT code", "known_error": "In our tests on over 100 crystals, our DFT code's and VASP's mean charges of an element differed by 0.01 e in the median, and by about 0.3 e at most, in perchlorates, where our DFT code's match a calculation with all the electrons."}, "notes": ["A Bader charge is not an oxidation state: in a salt it's usually smaller, and in an alloy it also counts how the atoms share the space.", "Our own script averages the atoms' charges, and gives any maximum of the density on a bond between two like atoms of a non-metal or metalloid to those atoms.", "Electrons between the atoms, as in an electride, count as an atom's unless the density has a maximum there."], "caution": "The crystal's structure or ground state is in some doubt; see the notes after the results.", "values": {"mean_charges_e": {"Ni": 0.0, "Ru": -0.01, "Cu": 0.01}, "mean_basin_volumes_Å3": {"Ni": 10.7, "Ru": 13.5, "Cu": 11.2}}, "structure": {"cell": {"a": 2.563, "c": 7.02}, "sites": [["Ni", "2g", 0, 0, 0.2549], ["Ru", "1c", 0.5, 0.5, 0], ["Cu", "1d", 0.5, 0.5, 0.5]], "relaxed_in": "r²SCAN", "starting_structure": "a calculated one from the Alexandria database"}, "ground_state": {"method": "r²SCAN", "program": "our DFT code", "energy_above_hull_meV_per_atom": 101, "magnetic_order": "ferromagnetic", "kind_of_order_is_decided_in_this_method": false}, "notes_on_the_results": {"notes": ["The remaining notes are on the crystal's structure and ground state.", "The magnetic order is undecided, since the lowest states are too close to rank with confidence. DFT often gives a metal weak moments that the real one lacks, so this one's may not be real.", "The ground state leaves out spin–orbit coupling, which is strong on Ru, and can change or remove the moments, and with them the order and any gap."]}, "run_times": {"this_property": ["Our DFT code, r²SCAN single point with Bader charges (4 atoms, 4,704 k-points, spin-polarised): 2.0 min on 4 vCPUs (Intel Xeon)."]}}